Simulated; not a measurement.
{"material": "amorphous HfSiO₄", "defect": "Gd in place of Hf", "method": "These results are calculated by density functional theory, in the hybrid HSE06 unless a key names another functional. The film is modelled by 6 periodic cells, with no surface, which were chosen from 8 for a low energy, a wide gap and few dangling bonds. First the learned potential PET-MAD-S 1.6 quenched them from the melt at about 70 K/ps, with springs to keep hot anions from pairing. r²SCAN then aged each by keeping whichever of over 100 local disturbances lowered it, and r²SCAN+rVV10 relaxed it to zero stress. Plain r²SCAN then relaxed its atoms once more. Each site is a random Hf atom of a cell. The film only relaxes about the defect, and isn't melted or annealed with it, so an impurity that was there during growth may be bonded otherwise. Our plane-wave PAW DFT code relaxed each charge at fixed volume and spin, first in r²SCAN (500 eV) from distorted starts and from the neighbouring charges' structures, and then in HSE06 (450 eV) from the best of those, at Γ. Spin–orbit coupling and zero-point motion are left out. Charged cells have Kumagai and Oba's correction, and vertical levels that of Gake et al., both in our own code, with the film's dielectric constants from perturbation theory in r²SCAN, at Γ in one to three of its cells.", "known_error": "In our tests, mostly on vacancies, H and main-group guests in oxides and nitrides, a site's thermodynamic level in HSE06 moved by 0.05 eV in VASP at the same structures (root mean square), by 0.2 in a cell four times as large, and by 0.2 with 60% more starts, which moved a mean of six sites by 0.1. Most hardly moved, and a few by 1 eV or more. Those starts moved HSE06's vertical levels by 0.4 eV, and formation energies in both HSE06 and r²SCAN by 0.2, apart from two sites in Si₃N₄. Where we compared them, HSE06's gaps of such cells lay from about 1.5 eV under measured ones (SiO₂ and AlN) to about 1 over (Nb₂O₅), so whether a level near an edge is in a real film's gap isn't settled.", "check_against_measurements": "In HSE06, eleven vertical levels in amorphous oxides were 0.9 eV from measured absorption, photoemission and detrapping energies (root mean square), which misses our bar of 0.6, though an absorption also has the attraction that these leave out. The error in a change was 1.2 eV, against 2.1 for predicting none. HSE06's thermodynamic levels in two silicate glasses failed against redox potentials in melts: under 80% of pairs were in order, and changes were worse than predicting none. A melt compensates each charge and these cells don't, and the errors follow the defect's charge, by about 1 eV for each unit.", "warnings": ["Where a relaxed state has an unpaired hole on the film's anions, its spin was only tried parallel to the 4f shell's."], "definitions": "A level is the Fermi level at which two relaxed charges are equal in energy, whatever barrier lies between them. A vertical level keeps the atoms of its first charge, and has no attraction between electron and hole. Each method's edges are its own highest filled and lowest empty levels of the same cell with nothing added. They can be tail states, and they and the film's own traps can lie on the miscoordinated atoms that a fast quench leaves. U is the level at which a charge gains an electron less that at which it loses one. It is given only at sites where every carrier is on or beside the defect, and the spin on the Gd changes in both steps with no bond between anions made or broken, so its mean needn't be the difference of the mean levels. A carrier counts as spread if under about half of it lies in a sphere of 15 atoms' volume. So small a cell can't hold a shallow, hydrogen-like state. A state with no unpaired electron is spin-restricted. Each method has its own state of each charge, which is the lowest that it found, except that one with a spread carrier has to be 0.7 eV lower to count, and one with a carrier trapped elsewhere 0.5 eV. Charges that weren't tried can be lower, as the film itself can trap further carriers. A bond is any contact within 0.45 Å of the covalent radii's sum that no third atom bridges at over 80°. Formation energies have the Fermi level at the method's own valence edge, and exchange atoms with hcp Gd and hcp Hf. They leave out what the glass itself gained, where undoing the defect shows a gain. If the Gd held all the change, its formal valence would be the charge plus 4. An atom's spin or share is that in its Voronoi cell.", "charges_tried": ["0", "−1"], "site": "1 of 6", "place_angstrom": [3.5, 2.41, 3.36], "bonds_of_the_Hf_that_was_there_in_r2scan": "O at 1.93, O at 1.96, O at 1.98, O at 2.08, O at 2.21, O at 2.73 Å", "the_host_cells_atoms_by_number_of_bonds_in_r2scan": {"Hf": {"5": 2, "6": 12, "7": 2, "8": 2}, "O": {"2": 36, "3": 31, "4": 5}, "Si": {"4": 17, "5": 1}}, "structure_before_relaxing_made_from_the_r2scan_host": {"lattice_angstrom": [[11.572, 0.355, 0.356], [0.357, 11.033, -0.283], [0.352, -0.285, 11.253]], "positions_angstrom": {"Hf1": [3.25, 3.2, 6.67], "Hf2": [8.77, 5.44, 6.01], "Hf3": [0.59, 6.2, 6.61], "Hf4": [2.67, 8.62, 6.15], "Hf5": [2.84, 6.57, 9.41], "Hf6": [0.67, 9.71, -0.12], "Hf7": [0.32, 1.63, 1.77], "Hf8": [6.57, 3.13, 6.55], "Hf9": [3.47, 0.75, 0.31], "Hf10": [0.49, 3.52, 4.79], "Hf11": [5.27, 6.72, 6.67], "Hf12": [10.59, 7.65, 10.1], "Hf13": [1.68, 0.74, 9.2], "Hf14": [11.48, 4.37, 10.07], "Hf15": [1.31, 0.48, 5.88], "Hf16": [6.05, 4.79, 9.26], "Hf17": [9.54, 1.51, 6.75], "O18": [0.95, 11.45, 3.17], "O19": [2.25, 2.2, 5.0], "O20": [1.36, 9.3, 1.7], "O21": [9.23, 7.22, 6.86], "O22": [10.44, 0.63, 1.52], "O23": [2.72, 4.37, 1.02], "O24": [3.57, 7.61, -0.39], "O25": [12.03, 2.6, 9.55], "O26": [6.79, 7.86, 6.3], "O27": [2.51, 6.87, 7.48], "O28": [1.27, 7.74, 10.05], "O29": [8.77, 8.81, 4.76], "O30": [7.35, 1.3, 6.93], "O31": [4.82, 6.25, 8.56], "O32": [0.79, 5.78, 1.98], "O33": [4.19, 7.6, 5.08], "O34": [7.98, 6.93, 1.69], "O35": [8.7, 7.55, 10.51], "O36": [-0.24, 2.93, 3.08], "O37": [8.14, 6.01, 4.29], "O38": [10.87, 5.4, 5.78], "O39": [4.35, 8.7, 7.47], "O40": [11.38, 2.32, 6.17], "O41": [5.96, 10.83, 7.88], "O42": [2.33, 1.64, 7.45], "O43": [4.88, 3.63, 7.69], "O44": [1.59, -0.82, 7.57], "O45": [10.54, 9.04, 8.75], "O46": [7.94, 2.31, 10.97], "O47": [0.63, 8.27, 6.69], "O48": [7.37, 4.51, 2.29], "O49": [1.61, 0.21, 11.35], "O50": [9.88, 5.38, 2.55], "O51": [4.13, 5.16, 5.46], "O52": [1.75, 9.58, 4.54], "O53": [8.53, -0.8, 2.84], "O54": [9.13, 0.39, 5.13], "O55": [3.86, 10.68, 9.33], "O56": [8.26, 9.83, 7.06], "O57": [7.31, 3.33, 8.68], "O58": [2.26, 4.65, 9.83], "O59": [8.8, 3.46, 6.42], "O60": [4.78, 4.02, 10.45], "O61": [3.35, 6.24, 2.9], "O62": [3.01, 2.12, 10.37], "O63": [1.59, 4.37, 6.51], "O64": [11.44, 6.11, 8.83], "O65": [4.05, 9.95, 0.64], "O66": [9.31, 1.62, 8.73], "O67": [11.15, 5.99, 11.46], "O68": [11.04, 9.53, 3.81], "O69": [12.18, 10.65, 9.55], "O70": [4.76, 1.98, 5.74], "O71": [7.08, 1.96, 2.25], "O72": [11.33, 11.1, 6.94], "O73": [7.05, 5.64, 10.69], "O74": [2.15, 4.15, 3.54], "O75": [9.59, 4.01, 9.84], "O76": [5.38, 1.24, 0.36], "O77": [3.33, -0.32, 5.83], "O78": [6.33, 10.63, 5.29], "O79": [10.3, 9.41, 0.4], "O80": [6.86, 3.3, 4.59], "O81": [6.02, 8.14, 0.68], "O82": [4.99, 3.48, 2.77], "O83": [5.7, 8.91, 9.7], "O84": [4.37, 0.65, 3.6], "O85": [2.46, 1.77, 1.84], "O86": [7.9, 0.17, 0.53], "O87": [1.85, 6.72, 5.0], "O88": [11.48, 3.96, 0.87], "O89": [6.81, 5.27, 6.91], "Si90": [6.59, 3.31, 3.01], "Si91": [7.07, 10.86, 6.71], "Si92": [3.26, 3.67, 10.72], "Si93": [2.26, 5.2, 2.3], "Si94": [9.12, -0.37, 1.41], "Si95": [0.91, 9.81, 3.16], "Si96": [11.12, 5.43, 1.56], "Si97": [4.96, 9.76, 8.54], "Si98": [8.31, 8.41, 6.26], "Si99": [9.52, 10.05, 4.04], "Si100": [4.74, 8.7, -0.11], "Si101": [7.26, 7.19, 0.26], "Si102": [11.75, 9.94, 8.05], "Si103": [6.94, 1.49, 0.7], "Si104": [8.58, 2.77, 9.56], "Si105": [3.35, 6.29, 4.53], "Si106": [4.61, 0.39, 5.17], "Si107": [8.31, 5.74, 2.7], "Gd108": [3.5, 2.41, 3.36]}}, "gap_in_hse06_ev": 5.88, "gap_in_r2scan_ev": 4.72, "levels": [{"charges": "0/−1", "above_valence_edge_in_hse06_ev": 1.21, "below_conduction_edge_in_hse06_ev": 4.67, "above_valence_edge_in_r2scan_ev": 0.53, "notes_on_hse06": ["Here the spin changes on the atoms beside the Gd, and hardly on the Gd itself."]}], "vertical_levels": [{"from_charge": "0", "to_charge": "−1", "above_valence_edge_in_hse06_ev": 2.81, "below_conduction_edge_in_hse06_ev": 3.07}], "states_in_hse06": [{"charge": "0", "unpaired_electrons": 8, "carriers": "on or beside the defect", "lowest_of_the_charges_tried_at_fermi_levels": "below 1.21 eV", "formation_energy_in_r2scan_ev": 2.69, "bonds_of_the_added_Gd": "O at 2.14, O at 2.20, O at 2.28, O at 2.31, O at 2.47, O at 2.65, O at 2.76 Å", "atoms_with_most_spin": [{"atom": "Gd108", "spin": 6.98}, {"atom": "O82", "spin": 0.57, "from_the_added_atom_angstrom": 2.3, "bonds": "Si at 1.63, Gd at 2.28 Å"}, {"atom": "O80", "spin": 0.41, "from_the_added_atom_angstrom": 3.5, "bonds": "Si at 1.62, Hf at 2.10 Å"}], "unpaired_electrons_tried_in_either_method": [8], "starts": {"HSE06": 4, "r²SCAN": 9}, "largest_force_ev_per_angstrom": 0.019, "relaxed_positions_of_atoms_that_moved_over_0.15_angstrom": {"Hf15": [1.52, 0.55, 5.73], "O19": [2.29, 2.39, 4.93], "O23": [2.92, 4.31, 1.17], "O32": [1.04, 6.07, 1.55], "O34": [7.91, 6.73, 1.72], "O44": [1.78, -0.63, 7.4], "O45": [10.3, 9.05, 8.82], "O46": [7.86, 2.25, 10.86], "O47": [0.61, 8.28, 6.91], "O48": [8.31, 4.21, 2.33], "O50": [10.24, 5.87, 2.71], "O58": [2.25, 4.66, 9.98], "O69": [12.23, 10.55, 9.44], "O70": [4.87, 2.14, 5.64], "O71": [7.21, 1.9, 2.13], "O72": [11.18, 10.99, 6.97], "O74": [1.91, 4.45, 3.51], "O77": [3.41, -0.07, 5.44], "O80": [6.97, 3.28, 4.48], "O82": [5.65, 4.02, 2.73], "O84": [4.72, 0.94, 3.37], "O88": [11.53, 4.1, 0.93], "Si90": [7.11, 3.31, 2.87], "Si93": [2.29, 5.36, 2.23], "Si96": [11.25, 5.62, 1.5], "Si102": [11.47, 9.89, 8.1], "Si106": [4.77, 0.59, 4.92], "Si107": [8.63, 5.75, 2.75], "Gd108": [3.76, 2.84, 3.21]}}, {"charge": "−1", "unpaired_electrons": 7, "carriers": "on or beside the defect", "lowest_of_the_charges_tried_at_fermi_levels": "above 1.21 eV", "formation_energy_in_r2scan_ev": 3.23, "correction_included_in_hse06_ev": 0.2, "bonds_of_the_added_Gd": "O at 2.12, O at 2.17, O at 2.24, O at 2.38, O at 2.49, O at 2.70, O at 2.78 Å", "atoms_with_most_spin": [{"atom": "Gd108", "spin": 6.98}], "unpaired_electrons_tried_in_either_method": [7], "starts": {"HSE06": 3, "r²SCAN": 10}, "largest_force_ev_per_angstrom": 0.021, "relaxed_positions_of_atoms_that_moved_over_0.15_angstrom": {"Hf15": [1.49, 0.56, 5.76], "O19": [2.27, 2.37, 4.95], "O23": [2.84, 4.32, 1.15], "O32": [0.97, 6.05, 1.61], "O34": [7.87, 6.71, 1.73], "O44": [1.78, -0.64, 7.43], "O45": [10.3, 9.05, 8.82], "O47": [0.61, 8.28, 6.91], "O48": [8.18, 4.2, 2.39], "O50": [10.16, 5.82, 2.7], "O58": [2.18, 4.66, 9.97], "O71": [7.22, 1.87, 2.21], "O72": [11.21, 11.01, 7.0], "O74": [1.94, 4.47, 3.56], "O77": [3.39, -0.12, 5.48], "O82": [5.52, 3.87, 2.47], "O84": [4.68, 0.89, 3.39], "Si90": [6.93, 3.3, 2.93], "Si93": [2.26, 5.37, 2.25], "Si96": [11.2, 5.59, 1.52], "Si102": [11.48, 9.89, 8.12], "Si106": [4.73, 0.56, 4.93], "Si107": [8.55, 5.71, 2.76], "Gd108": [3.81, 2.86, 3.2]}}]}